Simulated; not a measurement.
{"formula": "VCr3Al", "space_group": "Cm", "property": "band gap", "method": {"name": "HSE06, without phonons or spin–orbit coupling", "program": "dft", "known_error": "In our tests HSE06 closed several narrow gaps, of up to 0.3 eV, and an optical one of 0.75 eV. A zero can also be false where the real crystal has a lower symmetry."}, "notes": ["The remaining notes are on the crystal's structure and ground state.", "r²SCAN puts the magnetic metals Cr, Fe and Co too low in energy beside many of their compounds, so one that has been made can seem unstable, most of all where that element is among its competing phases.", "r²SCAN can give a metal moments that are too large, or that the real one lacks, and can choose the wrong order."], "structure": {"cell": {"a": 9.493, "b": 2.999, "c": 6.646, "beta": 134.78}, "sites": [["V", "2a", 0, 0, 0], ["Cr", "2a", 0.195, 0, 0.7763], ["Cr", "2a", 0.4158, 0, 0.6196], ["Cr", "2a", 0.6152, 0, 0.3987], ["Al", "2a", 0.8106, 0, 0.2006]], "relaxed_in": "r²SCAN", "starting_structure": "a calculated one from the Alexandria database"}, "values": {"band_gap_eV": 0.0}, "ground_state": {"method": "r²SCAN", "program": "dft", "energy_above_hull_meV_per_atom": 58, "band_gap_eV": 0.0, "magnetic_order": "antiferromagnetic"}, "run_times": {"this_property": ["HSE06 single point with band energies (10 atoms, 108 k-points, bands at 14 k-points, spin-polarised): 60 s on 16 vCPUs (AMD EPYC).", "HSE06 single point (10 atoms, 108 k-points, spin-polarised): 41 s on 16 vCPUs (AMD EPYC).", "Together these used 27 vCPU-minutes."]}}